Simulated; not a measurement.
{"formula": "Ag2PtF6", "space_group": "R-3", "property": "band gap under pressure", "method": {"name": "r²SCAN+rVV10, from cells of slightly less and more volume with the shape and atoms relaxed, at 0 K", "program": "dft", "known_error": "In our tests of r²SCAN on nine mostly stiff crystals without moments, the gap's dE/d ln V was on average 1.0 eV from the measured one and its dE/dP 7 meV per GPa, though a soft crystal's error per GPa can be many times that."}, "notes": ["Its molecules, chains or layers are only weakly bound to one another, so the modulus, and any slope per GPa, is rough.", "The slopes leave out spin–orbit coupling, which can change them.", "The remaining notes are on the crystal's structure and ground state.", "r²SCAN+rVV10 puts Cu's and Ag's filled d levels too high, so such a compound's gap is typically 1 to 2 eV too narrow, and can close."], "caution": "The crystal's structure or ground state is in some doubt; see the notes after the results.", "structure": {"cell": {"a": 6.052, "c": 11.534}, "sites": [["Ag", "6c", 0, 0, 0.2899], ["Pt", "3a", 0, 0, 0], ["F", "18f", 0.0412, 0.2926, 0.0879]], "relaxed_in": "r²SCAN+rVV10", "starting_structure": "a calculated one, made by putting other elements into a structure from the Materials Project or the Crystallography Open Database and relaxing it with the learned potential PET-OMat"}, "values": {"gap_slope_with_pressure_meV_per_GPa": -65.8, "gap_slope_with_log_volume_eV": 2.4, "least_direct_gap_slope_with_log_volume_eV": 1.89, "hydrostatic_bulk_modulus_GPa": 36.5}, "ground_state": {"method": "r²SCAN+rVV10", "program": "dft", "energy_above_hull_meV_per_atom": 0, "band_gap_eV": 2.57, "band_gap_with_spin_orbit_eV": 2.56, "magnetic_order": "none"}, "notes_on_the_results": {"notes": ["With 2% less and more volume (steps of 0.02 in ln V), and the shape and atoms relaxed, the pressure changes by +0.76 and −0.69 GPa, which is a bulk modulus of 36.5 GPa. Each 1% of volume changes a by −0.05% and c by 1.10%.", "The r²SCAN+rVV10 gap changes by −48 meV when squeezed and by +48 meV when stretched, so dE/d ln V is 2.40 eV and dE/dP is −65.8 meV per GPa.", "The least direct gap changes by −38 meV when squeezed and by +37 meV when stretched, so its dE/d ln V is 1.89 eV and its dE/dP is −51.7 meV per GPa.", "The remaining notes are on the crystal's structure and ground state.", "The crystal's relaxation moved far from the starting structure."]}, "run_times": {"this_property": ["r²SCAN+rVV10 relaxation in a fixed cell, 7 runs (9 atoms, 7×7×7 k-mesh): from 6 s (1 step) to 14 s (4 steps) on 16 vCPUs (AMD EPYC), summing to 66 s.", "r²SCAN+rVV10 single point with band energies, 3 runs (9 atoms, 80 k-points, bands at 49 k-points): 8 to 10 s each on 4 vCPUs (AMD EPYC), summing to 27 s.", "Together these used 19 vCPU-minutes."]}}